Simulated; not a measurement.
{"title": "The residual resistivity of NiAl (CsCl type) with Sn on sites of Al, 25.0 for each 100 of all its sites, which is 50% of its Al sites", "composition, at.%": {"Ni": 50.0, "Al": 25.0, "Sn": 25.0}, "the perfect crystal": "NiAl (CsCl type), Pm-3m (221)", "series": ["The residual resistivity of NiAl (CsCl type) with Sn on sites of Al", "The residual resistivity of NiAl (CsCl type) with defects, about 25 for each 100 of all the crystal's sites", "The residual resistivity of aluminides with Sn on sites of Al, about 25 for each 100 of all the crystal's sites"], "method": "The Kubo–Greenwood formula, summed by our own script on the levels and velocities of plane-wave PAW DFT in VASP 6.6.1, in r²SCAN, PBEsol and LDA, all on structures that PBEsol relaxed at 400 eV on 2×2×2 k-points. Each method has one self-consistent run on each cell, on 8 other inequivalent k-points, at 400 eV, with a Gaussian smearing of 0.1 eV and the PBE PAW datasets Al, Ni and Sn. These cells have no spin, since PBEsol, begun with parallel moments, had kept none over 0.15 μB by the end of its relaxation, though its iterations can lose weak ones. A periodic cell conducts perfectly by itself, so each one's conductivity, as a mean over directions, was summed with an added scattering rate η of 0.1 to 0.5 eV (a Lorentzian's half width), and fitted to 1/(ρ + aη) + cη. The result is the cells' mean ρ, and the extrapolation is our own. The atoms are at rest, so it leaves out phonons, as well as grain boundaries, surfaces, spin–orbit coupling and localisation beyond the cell.", "structures found by": "Three supercells of different shapes each had 106 Ni and 106 Al sites. In each, 53 random Al atoms were replaced by Sn. Each cell was shaken and relaxed on the learned potential PET-MAD, and PBEsol then relaxed its atoms and its cell. The disorder is frozen in, and wasn't annealed. We didn't calculate whether the crystal would hold so much, or would hold it in this form, so a real film may instead have other defects, clusters or a second phase.", "our tests": "We compared about 680 of our results with about 3 defects for each 100 sites, in PBEsol, with the dilute limit by another method and program, which they needn't match exactly. In hosts with ample carriers, about 530 defects with no spin gave a median of 0.99 times that limit, with four fifths between 0.78 and 1.22 times, and all between 0.3 and 2.5. Another 70 weak scatterers, whose limit is under 5 µΩ·cm, gave 0.8 to 2.3 times, and 34 that were run with spin 0.2 to 1.9. In semimetals and other hosts with few carriers, 46 gave 0.1 to 3.3 times. That leaves out the cases that we call unresolved and ten whose guests lay in another place, and no larger amount was compared. The functionals share these errors, so their spread is no bound on them.", "lab check": "This method narrowly passed its lab check on crystals. r²SCAN (or PBEsol, for three with moments) was off by a factor of 1.32 on average, where our limit for passing is 1.35, against the measured residual resistivities of 21 crystals with 2 to 26% of vacancies or solutes. It gave 0.6 to 1.3 times the measured value, but 3.5 times for one nitride whose perfect crystal is unstable. It put in the right order all ten pairs that differ only in amount, and whose measured values differ by over 20%. None had interstitials or exchanged atoms, and none was of NiAl, TiN, Ru, Mo, Rh or Ir.", "doubts": ["Some of these results are doubtful; see the notes after them."], "results": {"r²SCAN": {"the residual resistivity, in µΩ·cm": 37.4, "the same from each cell alone, µΩ·cm": [37.2, 46.2, 28.9], "the same from η of 0.2 to 0.6 eV, µΩ·cm": 41.8, "the same for the perfect crystal, which should give zero, µΩ·cm": 0.3, "states at the Fermi level, per eV and atom": 0.33, "the perfect crystal's states there": 0.38}, "PBEsol": {"the residual resistivity, in µΩ·cm": 37.6, "the same from each cell alone, µΩ·cm": [37.8, 45.2, 30.0], "the same from η of 0.2 to 0.6 eV, µΩ·cm": 41.8, "the same for the perfect crystal, which should give zero, µΩ·cm": 0.3, "states at the Fermi level, per eV and atom": 0.36, "the perfect crystal's states there": 0.39}, "LDA": {"the residual resistivity, in µΩ·cm": 37.6, "the same from each cell alone, µΩ·cm": [38.9, 44.2, 29.6], "the same from η of 0.2 to 0.6 eV, µΩ·cm": 41.6, "the same for the perfect crystal, which should give zero, µΩ·cm": 0.3, "states at the Fermi level, per eV and atom": 0.35, "the perfect crystal's states there": 0.39}}, "the methods' range, as % of their mean": 1, "the resistivity over the number of defects for each 100 of all the sites, µΩ·cm": {"r²SCAN": 1.5, "PBEsol": 1.5, "LDA": 1.5}, "each element's rough share of the states at the Fermi level within the atoms' spheres, in r²SCAN, %": {"Ni": 77, "Al": 4, "Sn": 19}, "the relaxed cells, in PBEsol": {"density, g/cm³": 7.89, "the perfect crystal's density, g/cm³": 6.1, "swelling over the perfect crystal with as many sites, % by volume (unsure by 0.5 points or more)": 18.7, "the largest principal strain of any cell against the perfect crystal, at equal volumes, % (unsure by up to 2 points)": 6.1, "rms move of the atoms from their sites, Å": 0.38, "shortest and typical distance from an atom of the first element to the nearest of the second, Å": {"Al–Al": [2.66, 2.82], "Al–Sn": [2.67, 2.92], "Al–Ni": [2.33, 2.42], "Sn–Sn": [2.86, 3.08], "Sn–Ni": [2.44, 2.55], "Ni–Ni": [2.46, 2.72]}}, "the first cell": {"vectors, Å": [[0.572, -12.391, 5.946], [3.314, -6.274, -11.764], [15.098, 2.375, 2.954]], "atoms, Å": [["Al", 4.91, -10.83, -7.45], ["Al", 5.18, -14.18, -1.3], ["Al", 4.84, -7.91, -7.38], ["Al", 4.84, -7.81, -4.56], ["Al", 4.83, -7.78, -1.46], ["Al", 4.66, -7.63, 1.57], ["Al", 4.71, -4.77, -7.3], ["Al", 4.81, -4.83, -4.5], ["Al", 4.68, -4.66, 1.52], ["Al", 5.28, -14.24, 1.55], ["Al", 4.51, -1.58, 1.47], ["Al", 8.12, -14.13, -4.28], ["Al", 8.26, -14.24, -1.3], ["Al", 8.39, -11.32, 1.48], ["Al", 7.67, -7.73, -7.51], ["Al", 7.61, -7.6, 4.51], ["Al", 11.13, -14.06, -4.44], ["Al", 7.63, -4.83, -4.38], ["Al", 7.58, -4.84, -1.51], ["Al", 10.87, -11.09, -7.17], ["Al", 8.31, -14.36, 1.49], ["Al", 11.25, -11.36, -4.21], ["Al", 11.55, -11.61, 1.75], ["Al", 11.37, -8.63, -3.8], ["Al", 10.56, -7.78, -1.38], ["Al", 10.58, -4.72, -7.42], ["Al", 10.81, -5.11, -1.41], ["Al", 11.18, -2.45, -1.4], ["Al", 14.56, -11.78, -4.6], ["Al", 14.49, -11.59, -1.43], ["Al", 14.53, -11.76, 1.75], ["Al", 14.37, -8.65, 1.52], ["Al", 14.19, -8.53, 4.52], ["Al", 14.21, -8.45, 7.38], ["Al", 14.1, -5.61, 1.51], ["Al", 14.03, -5.57, 4.39], ["Al", 17.36, -11.7, -4.46], ["Al", 13.92, -2.41, -4.46], ["Al", 13.96, -2.48, -1.4], ["Al", 13.97, -2.53, 1.53], ["Al", 13.95, -2.52, 4.39], ["Al", 13.85, 0.57, 1.47], ["Al", 17.27, -11.58, -1.4], ["Al", 17.32, -11.67, 1.64], ["Al", 17.26, -8.67, -4.41], ["Al", 17.08, -8.69, -1.5], ["Al", 1.84, -10.79, 4.51], ["Al", 17.04, -5.63, -4.41], ["Al", 17.08, -5.59, -1.61], ["Al", 5.02, -13.9, -7.3], ["Al", 1.74, -4.7, -1.37], ["Al", 1.7, -4.68, 1.47], ["Al", 1.53, -1.73, -1.48], ["Ni", 3.6, -12.44, -8.79], ["Ni", 15.11, 2.24, 2.76], ["Ni", 3.66, -15.41, -5.91], ["Ni", 3.65, -15.37, -2.84], ["Ni", 3.51, -12.52, -5.94], ["Ni", 3.65, -12.65, -2.72], ["Ni", 3.84, -12.7, 0.11], ["Ni", 3.33, -12.43, 3.16], ["Ni", 3.44, -9.49, -8.83], ["Ni", 3.39, -9.35, -6.0], ["Ni", 3.43, -9.19, -3.0], ["Ni", 3.39, -9.14, -0.02], ["Ni", 3.15, -9.07, 3.17], ["Ni", 3.35, -6.5, -8.69], ["Ni", 3.39, -6.45, -5.96], ["Ni", 3.51, -6.45, -3.15], ["Ni", 3.28, -6.15, 0.13], ["Ni", 3.12, -5.99, 3.01], ["Ni", 3.26, -3.21, -5.83], ["Ni", 3.22, -3.27, -2.92], ["Ni", 3.2, -3.27, 0.01], ["Ni", 2.77, 0.0, -0.13], ["Ni", 6.47, -15.48, -5.84], ["Ni", 6.66, -15.51, -2.78], ["Ni", 6.3, -12.18, -6.02], ["Ni", 6.75, -12.83, -2.56], ["Ni", 6.77, -12.91, 0.18], ["Ni", 6.99, -12.87, 2.83], ["Ni", 6.48, -9.42, -8.87], ["Ni", 6.26, -9.27, -5.98], ["Ni", 6.21, -9.18, -3.13], ["Ni", 6.07, -9.07, 0.31], ["Ni", 6.04, -9.03, 3.03], ["Ni", 6.31, -9.08, 5.92], ["Ni", 6.09, -6.31, -8.78], ["Ni", 6.23, -6.37, -5.96], ["Ni", 6.24, -6.42, -3.1], ["Ni", 6.16, -6.38, 0.13], ["Ni", 6.27, -6.3, 2.9], ["Ni", 6.08, -3.22, -5.86], ["Ni", 6.19, -3.28, -3.03], ["Ni", 6.01, -2.97, 0.07], ["Ni", 6.03, -2.89, 2.8], ["Ni", 6.02, -0.2, 0.06], ["Ni", 9.69, -15.52, -3.06], ["Ni", 9.58, -12.53, -5.59], ["Ni", 9.54, -12.7, -2.93], ["Ni", 9.86, -12.88, 0.29], ["Ni", 9.69, -12.56, 2.96], ["Ni", 9.73, -9.85, -5.32], ["Ni", 9.58, -9.72, -2.67], ["Ni", 9.34, -9.43, 0.04], ["Ni", 9.87, -9.89, 2.73], ["Ni", 9.12, -9.1, 5.66], ["Ni", 9.39, -6.45, -8.81], ["Ni", 9.06, -6.17, -6.06], ["Ni", 9.03, -6.26, -2.79], ["Ni", 8.99, -6.19, -0.06], ["Ni", 8.98, -6.05, 3.14], ["Ni", 9.27, -3.46, -5.7], ["Ni", 9.26, -3.72, -2.89], ["Ni", 9.3, -3.55, -0.27], ["Ni", 8.83, -3.19, 3.25], ["Ni", 9.84, -0.97, -0.14], ["Ni", 12.54, -15.59, -2.94], ["Ni", 12.51, -12.58, -5.92], ["Ni", 12.99, -12.97, -3.28], ["Ni", 12.99, -13.06, 0.39], ["Ni", 12.67, -1.09, -2.89], ["Ni", 12.25, -9.68, -5.79], ["Ni", 13.17, -10.45, -3.08], ["Ni", 13.24, -10.46, 0.3], ["Ni", 12.98, -10.07, 2.99], ["Ni", 13.0, -10.08, 6.11], ["Ni", 12.08, -6.1, -8.73], ["Ni", 12.41, -7.15, -5.35], ["Ni", 12.23, -6.6, -2.75], ["Ni", 12.52, -6.79, -0.17], ["Ni", 12.92, -7.23, 2.88], ["Ni", 12.81, -7.06, 5.91], ["Ni", 11.98, -3.28, -5.9], ["Ni", 12.55, -3.86, -2.92], ["Ni", 12.61, -4.07, 0.08], ["Ni", 12.73, -4.15, 2.91], ["Ni", 12.55, -1.16, 0.16], ["Ni", 12.6, -1.16, 2.88], ["Ni", 16.28, -16.42, -3.06], ["Ni", 15.93, -13.06, -3.04], ["Ni", 15.9, -13.04, 0.19], ["Ni", 15.35, -1.02, -2.95], ["Ni", 16.08, -10.32, -5.93], ["Ni", 15.92, -10.28, -3.01], ["Ni", 15.84, -10.26, 0.16], ["Ni", 15.7, -10.03, 3.11], ["Ni", 15.68, -10.06, 6.07], ["Ni", 15.88, -7.37, -5.9], ["Ni", 15.78, -7.24, -2.93], ["Ni", 15.69, -7.18, -0.1], ["Ni", 15.57, -7.08, 2.9], ["Ni", 15.53, -6.94, 6.04], ["Ni", 15.65, -4.05, -5.83], ["Ni", 15.41, -3.87, -3.08], ["Ni", 15.36, -3.83, 0.17], ["Ni", 15.41, -3.88, 2.92], ["Ni", 15.31, -1.02, 0.14], ["Ni", 15.29, -0.96, 2.9], ["Sn", 5.17, -17.12, -4.31], ["Sn", 5.18, -13.92, -4.33], ["Sn", 4.78, -10.84, -4.44], ["Sn", 5.18, -10.9, -1.37], ["Sn", 5.36, -11.17, 1.63], ["Sn", 4.74, -10.7, 4.46], ["Sn", 4.65, -7.52, 4.57], ["Sn", 4.75, -4.82, -1.49], ["Sn", 8.08, -10.7, -7.28], ["Sn", 4.54, -1.53, -1.54], ["Sn", 8.29, -17.24, -4.4], ["Sn", 7.85, -11.09, -4.19], ["Sn", 8.2, -11.28, -1.19], ["Sn", 7.81, -10.78, 4.21], ["Sn", 8.07, -7.94, -4.53], ["Sn", 7.69, -7.97, -1.4], ["Sn", 8.05, -8.04, 1.73], ["Sn", 7.64, -4.69, -7.38], ["Sn", 7.6, -4.64, 1.47], ["Sn", 7.87, -1.85, -1.54], ["Sn", 7.81, -1.56, 1.45], ["Sn", 10.61, -7.96, -6.98], ["Sn", 8.07, -10.84, 7.22], ["Sn", 11.16, -14.09, -1.46], ["Sn", 11.36, -11.04, -1.28], ["Sn", 11.03, -11.09, 4.67], ["Sn", 11.53, -8.76, 1.18], ["Sn", 10.77, -7.8, 4.17], ["Sn", 14.46, -14.85, -4.56], ["Sn", 10.84, -5.26, -4.46], ["Sn", 11.01, -5.73, 1.56], ["Sn", 10.7, -4.63, 4.46], ["Sn", 10.7, -2.02, -4.1], ["Sn", 10.92, -2.7, 1.57], ["Sn", 13.79, -7.76, -7.45], ["Sn", 10.94, 0.5, 1.6], ["Sn", 14.26, -14.29, -1.44], ["Sn", 14.22, -11.74, 4.58], ["Sn", 14.35, -8.81, -4.56], ["Sn", 13.92, -8.61, -1.45], ["Sn", 13.62, -4.76, -7.3], ["Sn", 14.13, -5.6, -4.44], ["Sn", 14.19, -5.44, -1.45], ["Sn", 16.94, -5.62, -7.4], ["Sn", 17.31, -14.67, -1.5], ["Sn", 2.2, -14.1, 1.57], ["Sn", 2.16, -10.98, -1.46], ["Sn", 2.11, -10.85, 1.58], ["Sn", 1.89, -7.73, -1.57], ["Sn", 1.78, -7.7, 1.53], ["Sn", 16.95, -2.38, -4.45], ["Sn", 1.83, -4.92, -4.35], ["Sn", 4.91, -7.97, -10.35]]}, "notes_on_the_results": {"doubts": ["In the relaxation up to 21% of a cell's atoms on sites moved by over 0.6 Å, so the lattice has partly rebuilt itself, and the name says only how it began.", "A cell changed its shape by 6%, which a film's surroundings might not allow."]}, "run_times": ["relaxations with the learned potential PET-MAD, and not DFT, 4 runs (212 atoms): 32 to 1,292 s each on 4 vCPUs (AMD EPYC).", "PBEsol test for moments, in VASP, 4 runs (212 atoms): 1,610 to 2,254 s each on 32 vCPUs (AMD EPYC).", "PBEsol relaxation, in VASP, 8 runs (212 atoms): 416 to 6,495 s each on 32 vCPUs (AMD EPYC, Intel Xeon).", "r²SCAN single point with optical matrix elements, in VASP, 6 runs (212 atoms): 2,726 to 4,125 s each on 32 vCPUs (AMD EPYC, Intel Xeon).", "PBEsol single point with optical matrix elements, in VASP, 6 runs (212 atoms): 1,692 to 3,157 s each on 32 vCPUs (AMD EPYC).", "LDA single point with optical matrix elements, in VASP, 6 runs (212 atoms): 1,559 to 3,003 s each on 32 vCPUs (AMD EPYC, Intel Xeon)."]}